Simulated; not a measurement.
{"material": "amorphous Ti₀.₈Zr₀.₂O₂ on GaN", "family": "amorphous insulators on GaN and silicon carbide", "design": {"channel": "GaN", "host": "Ti", "guest": "Zr", "share": 0.2, "nitrogen": 0}, "what": "one periodic stack of amorphous Ti₀.₈Zr₀.₂O₂ and GaN(0001), with two interfaces", "formula": "Ga120Ti28Zr7H18N120O79", "method": "Quenched from the melt with the learned potential PET-MAD, and partly relaxed in r²SCAN with the channel's inner planes held. The barriers use this stack's line-up, HSE06 edges for the channel, and dielectric-dependent PBE0 edges for the vibrating glass. The channel is two mirrored halves, whose backs are capped with hydrogen and face each other across a gap.", "check_against_measurements": {"summary": "Barriers for holes were compared with 18 photoemission values from three groups, mostly of simple oxides on GaN. A change of insulator within one group's values was 0.63 eV off, against 1.03 eV for predicting no change, but among the metal oxides alone it was hardly better than predicting no change. Barriers for electrons failed the same check (1.6 eV off, no better than no change), and oxynitrides, the interface's own dipole and the other properties are unchecked.", "properties": {"barrier for holes": {"bar": "missed, with an error in a change of 0.63 eV, where 0.5 was allowed and predicting no change gives 1.03", "least_change_taken_as_resolved": "0.65 eV"}}, "failed": {"barrier for electrons": "an error in a change of 1.63 eV, against a bar of 0.50 and 1.60 for predicting no change"}}, "known_limit": "Against 12 measured cases on GaN and SiC, ten of this method's conduction edges were within about 0.8 eV, as often high as low. MgO's was about 3 eV too low, and that of an oxide of Al and Ti 1.5 eV too high. So a change in the barrier for electrons between insulators was no better than predicting none.", "caveats": ["By our own rule, a cell is partly crystallised if its cations' strongest Bragg peak is over half a perfect crystal's. Glassy ones have 0.15 to 0.4 of it, and some lie between.", "The hybrid's gaps of these glasses can miss those of real films by about 2 eV either way. Silica's is 9.9 eV against a measured 8.9 (Afanas'ev and Stesmans, 2000), and MgO's barriers on GaN are 2.3 eV for holes and 0.1 for electrons, against a measured 1.2 and 2.8 (Supardan and colleagues, 2019)."], "against_photoemission": "This very pair wasn't compared. In the check's TiO₂ on GaN, the insulator's conduction edge over the channel's valence edge is 0.53 eV above one group's measured value, and the barrier for holes is 0.34 eV above one group's measured value. This design may miss by another amount.", "quench_ps": 13.8, "partly_crystallised": false, "strongest_bragg_peak_of_the_cations": 0.253, "barriers_ev": {"electrons": 0.752, "holes": 0.87}, "r2scan_gap_at_one_k_point_ev": 2.339, "largest_force_left_ev_angstrom": 0.186, "structure_from_learned_potential": {"lattice_angstrom": [[9.567, 5.524, 0.0], [-9.567, 5.524, 0.0], [0.0, 0.0, 45.476]], "sites_fractional": [["Ga", 0.9947, 0.4941, 0.6149], ["Ga", 0.1679, 0.8366, 0.6164], ["Ga", 0.9949, 0.999, 0.6162], ["Ga", 0.1672, 0.3357, 0.6168], ["Ga", 0.3324, 0.6664, 0.6193], ["Ga", 0.3337, 0.1676, 0.6151], ["Ga", 0.5051, 0.5052, 0.6187], ["Ga", 0.6641, 0.8323, 0.6179], ["Ga", 0.4994, 0.9997, 0.6175], ["Ga", 0.6626, 0.3324, 0.6152], ["Ga", 0.8364, 0.6685, 0.6191], ["Ga", 0.8293, 0.1613, 0.614], ["N", 0.164, 0.6652, 0.604], ["N", 0.3336, 0.999, 0.6019], ["N", 0.1647, 0.1672, 0.6035], ["N", 0.3372, 0.5032, 0.6036], ["N", 0.4964, 0.8313, 0.6037], ["N", 0.4989, 0.3371, 0.6026], ["N", 0.6724, 0.6705, 0.6034], ["N", 0.8276, 0.9959, 0.6012], ["N", 0.6621, 0.1644, 0.6017], ["N", 0.8317, 0.5013, 0.6027], ["N", 0.0009, 0.8341, 0.603], ["N", 0.9981, 0.3296, 0.6015], ["Ga", 0.1672, 0.6668, 0.5604], ["Ga", 0.3337, 0.9995, 0.5596], ["Ga", 0.166, 0.1668, 0.5601], ["Ga", 0.3347, 0.5012, 0.5606], ["Ga", 0.4996, 0.8329, 0.5606], ["Ga", 0.5, 0.3347, 0.5598], ["Ga", 0.6679, 0.6675, 0.5606], ["Ga", 0.832, 0.9987, 0.5592], ["Ga", 0.6654, 0.1658, 0.5594], ["Ga", 0.8331, 0.501, 0.5598], ["Ga", 0.9996, 0.8329, 0.5602], ["Ga", 0.0001, 0.3327, 0.5592], ["N", 0.0, 0.5, 0.5458], ["N", 0.1667, 0.8333, 0.5458], ["N", 0.0, 0.0, 0.5458], ["N", 0.1667, 0.3333, 0.5458], ["N", 0.3333, 0.6667, 0.5458], ["N", 0.3333, 0.1667, 0.5458], ["N", 0.5, 0.5, 0.5458], ["N", 0.6667, 0.8333, 0.5458], ["N", 0.5, 0.0, 0.5458], ["N", 0.6667, 0.3333, 0.5458], ["N", 0.8333, 0.6667, 0.5458], ["N", 0.8333, 0.1667, 0.5458], ["Ga", 0.0, 0.5, 0.5028], ["Ga", 0.1667, 0.8333, 0.5028], ["Ga", 0.0, 0.0, 0.5028], ["Ga", 0.1667, 0.3333, 0.5028], ["Ga", 0.3333, 0.6667, 0.5028], ["Ga", 0.3333, 0.1667, 0.5028], ["Ga", 0.5, 0.5, 0.5028], ["Ga", 0.6667, 0.8333, 0.5028], ["Ga", 0.5, 0.0, 0.5028], ["Ga", 0.6667, 0.3333, 0.5028], ["Ga", 0.8333, 0.6667, 0.5028], ["Ga", 0.8333, 0.1667, 0.5028], ["N", 0.1667, 0.6667, 0.4887], ["N", 0.3333, 1.0, 0.4887], ["N", 0.1667, 0.1667, 0.4887], ["N", 0.3333, 0.5, 0.4887], ["N", 0.5, 0.8333, 0.4887], ["N", 0.5, 0.3333, 0.4887], ["N", 0.6667, 0.6667, 0.4887], ["N", 0.8333, 1.0, 0.4887], ["N", 0.6667, 0.1667, 0.4887], ["N", 0.8333, 0.5, 0.4887], ["N", 0.0, 0.8333, 0.4887], ["N", 1.0, 0.3333, 0.4887], ["Ga", 0.1667, 0.6667, 0.4456], ["Ga", 0.3333, 1.0, 0.4456], ["Ga", 0.1667, 0.1667, 0.4456], ["Ga", 0.3333, 0.5, 0.4456], ["Ga", 0.5, 0.8333, 0.4456], ["Ga", 0.5, 0.3333, 0.4456], ["Ga", 0.6667, 0.6667, 0.4456], ["Ga", 0.8333, 1.0, 0.4456], ["Ga", 0.6667, 0.1667, 0.4456], ["Ga", 0.8333, 0.5, 0.4456], ["Ga", 0.0, 0.8333, 0.4456], ["Ga", 1.0, 0.3333, 0.4456], ["N", 0.0, 0.5, 0.4316], ["N", 0.1667, 0.8333, 0.4316], ["N", 0.0, 0.0, 0.4316], ["N", 0.1667, 0.3333, 0.4316], ["N", 0.3333, 0.6667, 0.4316], ["N", 0.3333, 0.1667, 0.4316], ["N", 0.5, 0.5, 0.4316], ["N", 0.6667, 0.8333, 0.4316], ["N", 0.5, 0.0, 0.4316], ["N", 0.6667, 0.3333, 0.4316], ["N", 0.8333, 0.6667, 0.4316], ["N", 0.8333, 0.1667, 0.4316], ["Ga", 0.0, 0.5, 0.3885], ["Ga", 0.1667, 0.8333, 0.3885], ["Ga", 0.0, 0.0, 0.3885], ["Ga", 0.1667, 0.3333, 0.3885], ["Ga", 0.3333, 0.6667, 0.3885], ["Ga", 0.3333, 0.1667, 0.3885], ["Ga", 0.5, 0.5, 0.3885], ["Ga", 0.6667, 0.8333, 0.3885], ["Ga", 0.5, 0.0, 0.3885], ["Ga", 0.6667, 0.3333, 0.3885], ["Ga", 0.8333, 0.6667, 0.3885], ["Ga", 0.8333, 0.1667, 0.3885], ["N", 0.1667, 0.6667, 0.3745], ["N", 0.3333, 1.0, 0.3745], ["N", 0.1667, 0.1667, 0.3745], ["N", 0.3333, 0.5, 0.3745], ["N", 0.5, 0.8333, 0.3745], ["N", 0.5, 0.3333, 0.3745], ["N", 0.6667, 0.6667, 0.3745], ["N", 0.8333, 1.0, 0.3745], ["N", 0.6667, 0.1667, 0.3745], ["N", 0.8333, 0.5, 0.3745], ["N", 0.0, 0.8333, 0.3745], ["N", 1.0, 0.3333, 0.3745], ["H", 0.3333, 1.0, 0.352], ["H", 0.1667, 0.1667, 0.352], ["H", 0.3333, 0.5, 0.352], ["H", 0.5, 0.8333, 0.352], ["H", 0.6667, 0.6667, 0.352], ["H", 0.6667, 0.1667, 0.352], ["H", 0.8333, 0.5, 0.352], ["H", 0.0, 0.8333, 0.352], ["H", 1.0, 0.3333, 0.352], ["Ga", 0.999, 0.4988, 0.0022], ["Ga", 0.1658, 0.8299, 0.0019], ["Ga", 0.0042, 0.0018, 0.9997], ["Ga", 0.1652, 0.337, 0.0001], ["Ga", 0.3376, 0.6692, 0.0], ["Ga", 0.3332, 0.1674, 0.0011], ["Ga", 0.5032, 0.5053, 0.0001], ["Ga", 0.6682, 0.8384, 0.9996], ["Ga", 0.4982, 0.0029, 0.0014], ["Ga", 0.6648, 0.3347, 0.9999], ["Ga", 0.8331, 0.6657, 0.0009], ["Ga", 0.833, 0.167, 1.0], ["N", 0.1699, 0.6653, 0.0145], ["N", 0.3308, 0.9989, 0.015], ["N", 0.168, 0.1714, 0.0138], ["N", 0.3349, 0.5012, 0.0138], ["N", 0.5012, 0.8375, 0.0146], ["N", 0.4987, 0.3363, 0.0141], ["N", 0.6693, 0.6722, 0.0142], ["N", 0.8374, 0.0016, 0.0136], ["N", 0.6668, 0.1699, 0.0142], ["N", 0.8308, 0.4983, 0.0149], ["N", 0.9991, 0.8324, 0.0144], ["N", 0.997, 0.3316, 0.0147], ["Ga", 0.1678, 0.6666, 0.0574], ["Ga", 0.3333, 0.9999, 0.0576], ["Ga", 0.1668, 0.1675, 0.0569], ["Ga", 0.3337, 0.5, 0.0569], ["Ga", 0.5003, 0.8338, 0.0572], ["Ga", 0.5001, 0.334, 0.057], ["Ga", 0.6671, 0.6677, 0.057], ["Ga", 0.834, 0.0, 0.0567], ["Ga", 0.6672, 0.1676, 0.0571], ["Ga", 0.8325, 0.4995, 0.0575], ["Ga", 0.9995, 0.8333, 0.0572], ["Ga", 0.9994, 0.3326, 0.0574], ["N", 0.0, 0.5, 0.0712], ["N", 0.1667, 0.8333, 0.0712], ["N", 0.0, 0.0, 0.0712], ["N", 0.1667, 0.3333, 0.0712], ["N", 0.3333, 0.6667, 0.0712], ["N", 0.3333, 0.1667, 0.0712], ["N", 0.5, 0.5, 0.0712], ["N", 0.6667, 0.8333, 0.0712], ["N", 0.5, 0.0, 0.0712], ["N", 0.6667, 0.3333, 0.0712], ["N", 0.8333, 0.6667, 0.0712], ["N", 0.8333, 0.1667, 0.0712], ["Ga", 0.0, 0.5, 0.1142], ["Ga", 0.1667, 0.8333, 0.1142], ["Ga", 0.0, 0.0, 0.1142], ["Ga", 0.1667, 0.3333, 0.1142], ["Ga", 0.3333, 0.6667, 0.1142], ["Ga", 0.3333, 0.1667, 0.1142], ["Ga", 0.5, 0.5, 0.1142], ["Ga", 0.6667, 0.8333, 0.1142], ["Ga", 0.5, 0.0, 0.1142], ["Ga", 0.6667, 0.3333, 0.1142], ["Ga", 0.8333, 0.6667, 0.1142], ["Ga", 0.8333, 0.1667, 0.1142], ["N", 0.1667, 0.6667, 0.1283], ["N", 0.3333, 1.0, 0.1283], ["N", 0.1667, 0.1667, 0.1283], ["N", 0.3333, 0.5, 0.1283], ["N", 0.5, 0.8333, 0.1283], ["N", 0.5, 0.3333, 0.1283], ["N", 0.6667, 0.6667, 0.1283], ["N", 0.8333, 1.0, 0.1283], ["N", 0.6667, 0.1667, 0.1283], ["N", 0.8333, 0.5, 0.1283], ["N", 0.0, 0.8333, 0.1283], ["N", 1.0, 0.3333, 0.1283], ["Ga", 0.1667, 0.6667, 0.1713], ["Ga", 0.3333, 1.0, 0.1713], ["Ga", 0.1667, 0.1667, 0.1713], ["Ga", 0.3333, 0.5, 0.1713], ["Ga", 0.5, 0.8333, 0.1713], ["Ga", 0.5, 0.3333, 0.1713], ["Ga", 0.6667, 0.6667, 0.1713], ["Ga", 0.8333, 1.0, 0.1713], ["Ga", 0.6667, 0.1667, 0.1713], ["Ga", 0.8333, 0.5, 0.1713], ["Ga", 0.0, 0.8333, 0.1713], ["Ga", 1.0, 0.3333, 0.1713], ["N", 0.0, 0.5, 0.1854], ["N", 0.1667, 0.8333, 0.1854], ["N", 0.0, 0.0, 0.1854], ["N", 0.1667, 0.3333, 0.1854], ["N", 0.3333, 0.6667, 0.1854], ["N", 0.3333, 0.1667, 0.1854], ["N", 0.5, 0.5, 0.1854], ["N", 0.6667, 0.8333, 0.1854], ["N", 0.5, 0.0, 0.1854], ["N", 0.6667, 0.3333, 0.1854], ["N", 0.8333, 0.6667, 0.1854], ["N", 0.8333, 0.1667, 0.1854], ["Ga", 0.0, 0.5, 0.2284], ["Ga", 0.1667, 0.8333, 0.2284], ["Ga", 0.0, 0.0, 0.2284], ["Ga", 0.1667, 0.3333, 0.2284], ["Ga", 0.3333, 0.6667, 0.2284], ["Ga", 0.3333, 0.1667, 0.2284], ["Ga", 0.5, 0.5, 0.2284], ["Ga", 0.6667, 0.8333, 0.2284], ["Ga", 0.5, 0.0, 0.2284], ["Ga", 0.6667, 0.3333, 0.2284], ["Ga", 0.8333, 0.6667, 0.2284], ["Ga", 0.8333, 0.1667, 0.2284], ["N", 0.1667, 0.6667, 0.2425], ["N", 0.3333, 1.0, 0.2425], ["N", 0.1667, 0.1667, 0.2425], ["N", 0.3333, 0.5, 0.2425], ["N", 0.5, 0.8333, 0.2425], ["N", 0.5, 0.3333, 0.2425], ["N", 0.6667, 0.6667, 0.2425], ["N", 0.8333, 1.0, 0.2425], ["N", 0.6667, 0.1667, 0.2425], ["N", 0.8333, 0.5, 0.2425], ["N", 0.0, 0.8333, 0.2425], ["N", 1.0, 0.3333, 0.2425], ["H", 0.3333, 1.0, 0.2649], ["H", 0.1667, 0.1667, 0.2649], ["H", 0.3333, 0.5, 0.2649], ["H", 0.5, 0.8333, 0.2649], ["H", 0.6667, 0.6667, 0.2649], ["H", 0.6667, 0.1667, 0.2649], ["H", 0.8333, 0.5, 0.2649], ["H", 0.0, 0.8333, 0.2649], ["H", 1.0, 0.3333, 0.2649], ["Zr", 0.8024, 0.3121, 0.8857], ["O", 0.8284, 0.6327, 0.9603], ["O", 0.0563, 0.2901, 0.8331], ["O", 0.3494, 0.15, 0.6543], ["Ti", 0.1479, 0.4087, 0.9242], ["O", 0.494, 0.4782, 0.7539], ["O", 0.6828, 0.1131, 0.766], ["O", 0.7689, 0.1193, 0.8651], ["Ti", 0.5061, 0.6762, 0.9374], ["Ti", 0.1557, 0.5043, 0.676], ["Ti", 0.1316, 0.6549, 0.8728], ["O", 0.2596, 0.6467, 0.849], ["O", 0.8669, 0.6745, 0.66], ["Ti", 0.5956, 0.9418, 0.8714], ["Ti", 0.761, 0.2855, 0.7476], ["O", 0.953, 0.3154, 0.7547], ["O", 0.2894, 0.5837, 0.7523], ["O", 0.3772, 0.675, 0.9602], ["Zr", 0.0872, 0.5457, 0.7467], ["O", 0.5315, 0.5169, 0.8378], ["O", 0.0675, 0.5249, 0.7935], ["O", 0.9941, 0.493, 0.8563], ["O", 0.864, 0.4926, 0.7489], ["O", 0.0937, 0.0845, 0.822], ["Ti", 0.2364, 0.9134, 0.7382], ["O", 0.0122, 0.8162, 0.9175], ["O", 0.6971, 0.3603, 0.8561], ["O", 0.3053, 0.4382, 0.8644], ["O", 0.3264, 0.2404, 0.7931], ["O", 0.8856, 0.9421, 0.872], ["O", 0.832, 0.5146, 0.9121], ["O", 0.185, 0.2627, 0.9114], ["Ti", 0.7107, 0.5224, 0.7543], ["O", 0.3341, 0.1072, 0.7119], ["O", 0.778, 0.9888, 0.8096], ["O", 0.5505, 0.5388, 0.6576], ["O", 0.6797, 0.3216, 0.655], ["O", 0.9766, 0.337, 0.907], ["O", 0.3165, 0.0498, 0.9111], ["Ti", 0.0244, 0.735, 0.683], ["O", 0.5032, 0.6821, 0.7071], ["Zr", 0.8566, 0.7651, 0.8875], ["Ti", 0.6481, 0.6557, 0.687], ["Ti", 0.4223, 0.598, 0.842], ["O", 0.8902, 0.0206, 0.7528], ["O", 0.6426, 0.169, 0.9139], ["O", 0.8058, 0.1381, 0.9599], ["Zr", 0.3, 0.0113, 0.8646], ["O", 0.5441, 0.549, 0.9597], ["O", 0.1731, 0.8574, 0.6584], ["O", 0.2015, 0.2422, 0.7411], ["Zr", 0.9131, 0.0781, 0.8401], ["O", 0.5106, 0.0271, 0.9601], ["O", 0.6813, 0.557, 0.7125], ["Ti", 0.7206, 0.9741, 0.7713], ["O", 0.8054, 0.7224, 0.7581], ["O", 0.8257, 0.658, 0.8515], ["O", 0.997, 0.5182, 0.9624], ["Ti", 0.3494, 0.3517, 0.8954], ["O", 0.355, 0.8838, 0.7084], ["Ti", 0.1591, 0.9642, 0.9402], ["Ti", 0.1173, 0.484, 0.8255], ["O", 0.6034, 0.315, 0.7489], ["O", 0.1525, 0.8166, 0.9608], ["O", 0.6772, 0.6557, 0.9115], ["O", 0.6293, 0.3382, 0.9593], ["O", 0.177, 0.7539, 0.7555], ["O", 0.2667, 0.9716, 0.8216], ["O", 0.9432, 0.9821, 0.6544], ["Ti", 0.6524, 0.0202, 0.941], ["O", 0.8063, 0.1469, 0.6546], ["O", 0.9795, 0.4568, 0.6559], ["O", 0.1319, 0.8181, 0.8691], ["O", 0.0712, 0.6177, 0.7011], ["O", 0.3202, 0.2146, 0.8627], ["O", 0.5039, 0.3447, 0.9143], ["Ti", 0.6919, 0.4991, 0.8344], ["O", 0.2986, 0.4957, 0.8117], ["O", 0.1334, 0.619, 0.9121], ["O", 0.1224, 0.4215, 0.7126], ["O", 0.65, 0.8533, 0.9592], ["Ti", 0.68, 0.5144, 0.9359], ["O", 0.5802, 0.8769, 0.909], ["Ti", 0.4868, 0.1841, 0.9345], ["O", 0.7098, 0.4971, 0.7957], ["Ti", 0.3415, 0.02, 0.6777], ["O", 0.8095, 0.8396, 0.7039], ["O", 0.1458, 0.369, 0.9611], ["O", 0.4768, 0.9822, 0.6586], ["Ti", 0.4629, 0.6288, 0.7472], ["O", 0.9565, 0.1382, 0.7008], ["Ti", 0.8231, 0.9868, 0.6799], ["Zr", 0.2517, 0.2929, 0.8284], ["O", 0.0515, 0.0098, 0.9604], ["O", 0.5766, 0.7965, 0.7662], ["Ti", 0.2041, 0.0378, 0.7944], ["O", 0.0601, 0.8573, 0.7131], ["O", 0.7649, 0.2622, 0.7092], ["O", 0.1714, 0.3759, 0.6559], ["O", 0.365, 0.5228, 0.9149], ["Ti", 0.9209, 0.875, 0.7398], ["Ti", 0.4945, 0.8527, 0.6884], ["Ti", 0.998, 0.6349, 0.9366], ["O", 0.3432, 0.0557, 0.7652], ["Ti", 0.0424, 0.2398, 0.7319], ["O", 0.311, 0.6653, 0.6605], ["Ti", 0.8093, 0.2997, 0.6713], ["Zr", 0.3903, 0.2537, 0.7475], ["O", 0.0827, 0.9343, 0.7648], ["O", 0.461, 0.9828, 0.8654], ["O", 0.6462, 0.834, 0.6588], ["O", 0.6482, 0.9688, 0.7043], ["O", 0.5504, 0.7844, 0.8509], ["O", 0.3373, 0.1359, 0.9611]]}, "structure_after_r2scan": {"lattice_angstrom": [[9.567, 5.524, 0.0], [-9.567, 5.524, 0.0], [0.0, 0.0, 45.476]], "sites_fractional": [["Ga", 0.996, 0.4944, 0.6147], ["Ga", 0.1685, 0.8355, 0.6163], ["Ga", 0.9964, 0.999, 0.6161], ["Ga", 0.1678, 0.3356, 0.6167], ["Ga", 0.3338, 0.6659, 0.6188], ["Ga", 0.3342, 0.1666, 0.6151], ["Ga", 0.5069, 0.5048, 0.619], ["Ga", 0.6657, 0.8325, 0.6177], ["Ga", 0.5002, 0.9988, 0.6169], ["Ga", 0.6639, 0.3317, 0.6157], ["Ga", 0.8367, 0.6684, 0.6192], ["Ga", 0.831, 0.1615, 0.6142], ["N", 0.1655, 0.6649, 0.6038], ["N", 0.3343, 0.9981, 0.6018], ["N", 0.1658, 0.1672, 0.6034], ["N", 0.3387, 0.5026, 0.6037], ["N", 0.498, 0.8309, 0.6034], ["N", 0.5003, 0.3362, 0.6029], ["N", 0.673, 0.6703, 0.6034], ["N", 0.8292, 0.9963, 0.6013], ["N", 0.6639, 0.1644, 0.6019], ["N", 0.8322, 0.5012, 0.6029], ["N", 0.0016, 0.8336, 0.6031], ["N", 0.9989, 0.3298, 0.6015], ["Ga", 0.1673, 0.6669, 0.5603], ["Ga", 0.3337, 0.9994, 0.5595], ["Ga", 0.1662, 0.1669, 0.5601], ["Ga", 0.335, 0.501, 0.5606], ["Ga", 0.4998, 0.8329, 0.5604], ["Ga", 0.5003, 0.3347, 0.56], ["Ga", 0.668, 0.6675, 0.5606], ["Ga", 0.8322, 0.9988, 0.5593], ["Ga", 0.6657, 0.166, 0.5595], ["Ga", 0.833, 0.501, 0.56], ["Ga", 0.9996, 0.8328, 0.5602], ["Ga", 0.0001, 0.3327, 0.5592], ["N", 0.0, 0.5, 0.5458], ["N", 0.1667, 0.8333, 0.5458], ["N", 0.0, 0.0, 0.5458], ["N", 0.1667, 0.3333, 0.5458], ["N", 0.3333, 0.6667, 0.5458], ["N", 0.3333, 0.1667, 0.5458], ["N", 0.5, 0.5, 0.5458], ["N", 0.6667, 0.8333, 0.5458], ["N", 0.5, 0.0, 0.5458], ["N", 0.6667, 0.3333, 0.5458], ["N", 0.8333, 0.6667, 0.5458], ["N", 0.8333, 0.1667, 0.5458], ["Ga", 0.0, 0.5, 0.5028], ["Ga", 0.1667, 0.8333, 0.5028], ["Ga", 0.0, 0.0, 0.5028], ["Ga", 0.1667, 0.3333, 0.5028], ["Ga", 0.3333, 0.6667, 0.5028], ["Ga", 0.3333, 0.1667, 0.5028], ["Ga", 0.5, 0.5, 0.5028], ["Ga", 0.6667, 0.8333, 0.5028], ["Ga", 0.5, 0.0, 0.5028], ["Ga", 0.6667, 0.3333, 0.5028], ["Ga", 0.8333, 0.6667, 0.5028], ["Ga", 0.8333, 0.1667, 0.5028], ["N", 0.1667, 0.6667, 0.4887], ["N", 0.3333, 1.0, 0.4887], ["N", 0.1667, 0.1667, 0.4887], ["N", 0.3333, 0.5, 0.4887], ["N", 0.5, 0.8333, 0.4887], ["N", 0.5, 0.3333, 0.4887], ["N", 0.6667, 0.6667, 0.4887], ["N", 0.8333, 1.0, 0.4887], ["N", 0.6667, 0.1667, 0.4887], ["N", 0.8333, 0.5, 0.4887], ["N", 0.0, 0.8333, 0.4887], ["N", 1.0, 0.3333, 0.4887], ["Ga", 0.1667, 0.6667, 0.4456], ["Ga", 0.3333, 1.0, 0.4456], ["Ga", 0.1667, 0.1667, 0.4456], ["Ga", 0.3333, 0.5, 0.4456], ["Ga", 0.5, 0.8333, 0.4456], ["Ga", 0.5, 0.3333, 0.4456], ["Ga", 0.6667, 0.6667, 0.4456], ["Ga", 0.8333, 1.0, 0.4456], ["Ga", 0.6667, 0.1667, 0.4456], ["Ga", 0.8333, 0.5, 0.4456], ["Ga", 0.0, 0.8333, 0.4456], ["Ga", 1.0, 0.3333, 0.4456], ["N", 0.0, 0.5, 0.4316], ["N", 0.1667, 0.8333, 0.4316], ["N", 0.0, 0.0, 0.4316], ["N", 0.1667, 0.3333, 0.4316], ["N", 0.3333, 0.6667, 0.4316], ["N", 0.3333, 0.1667, 0.4316], ["N", 0.5, 0.5, 0.4316], ["N", 0.6667, 0.8333, 0.4316], ["N", 0.5, 0.0, 0.4316], ["N", 0.6667, 0.3333, 0.4316], ["N", 0.8333, 0.6667, 0.4316], ["N", 0.8333, 0.1667, 0.4316], ["Ga", 0.0, 0.5, 0.3885], ["Ga", 0.1667, 0.8333, 0.3885], ["Ga", 0.0, 0.0, 0.3885], ["Ga", 0.1667, 0.3333, 0.3885], ["Ga", 0.3333, 0.6667, 0.3885], ["Ga", 0.3333, 0.1667, 0.3885], ["Ga", 0.5, 0.5, 0.3885], ["Ga", 0.6667, 0.8333, 0.3885], ["Ga", 0.5, 0.0, 0.3885], ["Ga", 0.6667, 0.3333, 0.3885], ["Ga", 0.8333, 0.6667, 0.3885], ["Ga", 0.8333, 0.1667, 0.3885], ["N", 0.1667, 0.6667, 0.3745], ["N", 0.3333, 1.0, 0.3745], ["N", 0.1667, 0.1667, 0.3745], ["N", 0.3333, 0.5, 0.3745], ["N", 0.5, 0.8333, 0.3745], ["N", 0.5, 0.3333, 0.3745], ["N", 0.6667, 0.6667, 0.3745], ["N", 0.8333, 1.0, 0.3745], ["N", 0.6667, 0.1667, 0.3745], ["N", 0.8333, 0.5, 0.3745], ["N", 0.0, 0.8333, 0.3745], ["N", 1.0, 0.3333, 0.3745], ["H", 0.3333, 1.0, 0.352], ["H", 0.1667, 0.1667, 0.352], ["H", 0.3333, 0.5, 0.352], ["H", 0.5, 0.8333, 0.352], ["H", 0.6667, 0.6667, 0.352], ["H", 0.6667, 0.1667, 0.352], ["H", 0.8333, 0.5, 0.352], ["H", 0.0, 0.8333, 0.352], ["H", 1.0, 0.3333, 0.352], ["Ga", 0.9989, 0.4999, 0.0018], ["Ga", 0.1656, 0.8313, 0.0008], ["Ga", 0.0036, 0.0015, 0.9997], ["Ga", 0.1647, 0.3342, 0.0009], ["Ga", 0.3364, 0.6674, 0.0001], ["Ga", 0.3327, 0.1656, 0.9998], ["Ga", 0.5009, 0.5012, 0.002], ["Ga", 0.6661, 0.8364, 0.999], ["Ga", 0.4988, 0.0023, 0.0003], ["Ga", 0.6651, 0.3344, 1.0], ["Ga", 0.8321, 0.6654, 0.0007], ["Ga", 0.8336, 0.1665, 0.9995], ["N", 0.1698, 0.6671, 0.0142], ["N", 0.3318, 0.9984, 0.0144], ["N", 0.1684, 0.1689, 0.0141], ["N", 0.3331, 0.4995, 0.0146], ["N", 0.5007, 0.837, 0.0142], ["N", 0.4978, 0.3326, 0.0144], ["N", 0.6683, 0.6714, 0.0143], ["N", 0.8358, 1.0, 0.0133], ["N", 0.6671, 0.1687, 0.0138], ["N", 0.8306, 0.4985, 0.0149], ["N", 0.9991, 0.8322, 0.0142], ["N", 0.9968, 0.3322, 0.0145], ["Ga", 0.1677, 0.6671, 0.0571], ["Ga", 0.3334, 0.9998, 0.0571], ["Ga", 0.1672, 0.1671, 0.057], ["Ga", 0.3331, 0.4999, 0.0573], ["Ga", 0.5003, 0.834, 0.0569], ["Ga", 0.4996, 0.3328, 0.0572], ["Ga", 0.6675, 0.6682, 0.0571], ["Ga", 0.8336, 0.9997, 0.0565], ["Ga", 0.667, 0.1672, 0.0568], ["Ga", 0.8325, 0.4996, 0.0574], ["Ga", 0.9997, 0.8333, 0.057], ["Ga", 0.9991, 0.3327, 0.0572], ["N", 0.0, 0.5, 0.0712], ["N", 0.1667, 0.8333, 0.0712], ["N", 0.0, 0.0, 0.0712], ["N", 0.1667, 0.3333, 0.0712], ["N", 0.3333, 0.6667, 0.0712], ["N", 0.3333, 0.1667, 0.0712], ["N", 0.5, 0.5, 0.0712], ["N", 0.6667, 0.8333, 0.0712], ["N", 0.5, 0.0, 0.0712], ["N", 0.6667, 0.3333, 0.0712], ["N", 0.8333, 0.6667, 0.0712], ["N", 0.8333, 0.1667, 0.0712], ["Ga", 0.0, 0.5, 0.1142], ["Ga", 0.1667, 0.8333, 0.1142], ["Ga", 0.0, 0.0, 0.1142], ["Ga", 0.1667, 0.3333, 0.1142], ["Ga", 0.3333, 0.6667, 0.1142], ["Ga", 0.3333, 0.1667, 0.1142], ["Ga", 0.5, 0.5, 0.1142], ["Ga", 0.6667, 0.8333, 0.1142], ["Ga", 0.5, 0.0, 0.1142], ["Ga", 0.6667, 0.3333, 0.1142], ["Ga", 0.8333, 0.6667, 0.1142], ["Ga", 0.8333, 0.1667, 0.1142], ["N", 0.1667, 0.6667, 0.1283], ["N", 0.3333, 1.0, 0.1283], ["N", 0.1667, 0.1667, 0.1283], ["N", 0.3333, 0.5, 0.1283], ["N", 0.5, 0.8333, 0.1283], ["N", 0.5, 0.3333, 0.1283], ["N", 0.6667, 0.6667, 0.1283], ["N", 0.8333, 1.0, 0.1283], ["N", 0.6667, 0.1667, 0.1283], ["N", 0.8333, 0.5, 0.1283], ["N", 0.0, 0.8333, 0.1283], ["N", 1.0, 0.3333, 0.1283], ["Ga", 0.1667, 0.6667, 0.1713], ["Ga", 0.3333, 1.0, 0.1713], ["Ga", 0.1667, 0.1667, 0.1713], ["Ga", 0.3333, 0.5, 0.1713], ["Ga", 0.5, 0.8333, 0.1713], ["Ga", 0.5, 0.3333, 0.1713], ["Ga", 0.6667, 0.6667, 0.1713], ["Ga", 0.8333, 1.0, 0.1713], ["Ga", 0.6667, 0.1667, 0.1713], ["Ga", 0.8333, 0.5, 0.1713], ["Ga", 0.0, 0.8333, 0.1713], ["Ga", 1.0, 0.3333, 0.1713], ["N", 0.0, 0.5, 0.1854], ["N", 0.1667, 0.8333, 0.1854], ["N", 0.0, 0.0, 0.1854], ["N", 0.1667, 0.3333, 0.1854], ["N", 0.3333, 0.6667, 0.1854], ["N", 0.3333, 0.1667, 0.1854], ["N", 0.5, 0.5, 0.1854], ["N", 0.6667, 0.8333, 0.1854], ["N", 0.5, 0.0, 0.1854], ["N", 0.6667, 0.3333, 0.1854], ["N", 0.8333, 0.6667, 0.1854], ["N", 0.8333, 0.1667, 0.1854], ["Ga", 0.0, 0.5, 0.2284], ["Ga", 0.1667, 0.8333, 0.2284], ["Ga", 0.0, 0.0, 0.2284], ["Ga", 0.1667, 0.3333, 0.2284], ["Ga", 0.3333, 0.6667, 0.2284], ["Ga", 0.3333, 0.1667, 0.2284], ["Ga", 0.5, 0.5, 0.2284], ["Ga", 0.6667, 0.8333, 0.2284], ["Ga", 0.5, 0.0, 0.2284], ["Ga", 0.6667, 0.3333, 0.2284], ["Ga", 0.8333, 0.6667, 0.2284], ["Ga", 0.8333, 0.1667, 0.2284], ["N", 0.1667, 0.6667, 0.2425], ["N", 0.3333, 1.0, 0.2425], ["N", 0.1667, 0.1667, 0.2425], ["N", 0.3333, 0.5, 0.2425], ["N", 0.5, 0.8333, 0.2425], ["N", 0.5, 0.3333, 0.2425], ["N", 0.6667, 0.6667, 0.2425], ["N", 0.8333, 1.0, 0.2425], ["N", 0.6667, 0.1667, 0.2425], ["N", 0.8333, 0.5, 0.2425], ["N", 0.0, 0.8333, 0.2425], ["N", 1.0, 0.3333, 0.2425], ["H", 0.3333, 1.0, 0.2649], ["H", 0.1667, 0.1667, 0.2649], ["H", 0.3333, 0.5, 0.2649], ["H", 0.5, 0.8333, 0.2649], ["H", 0.6667, 0.6667, 0.2649], ["H", 0.6667, 0.1667, 0.2649], ["H", 0.8333, 0.5, 0.2649], ["H", 0.0, 0.8333, 0.2649], ["H", 1.0, 0.3333, 0.2649], ["Zr", 0.8166, 0.3132, 0.8844], ["O", 0.8285, 0.6396, 0.9602], ["O", 0.0733, 0.2948, 0.8302], ["O", 0.3453, 0.1438, 0.6541], ["Ti", 0.1524, 0.3637, 0.9237], ["O", 0.5084, 0.4817, 0.7536], ["O", 0.6963, 0.1159, 0.766], ["O", 0.7958, 0.1414, 0.8621], ["Ti", 0.4945, 0.6416, 0.9394], ["Ti", 0.16, 0.5083, 0.6755], ["Ti", 0.138, 0.6544, 0.8735], ["O", 0.2723, 0.637, 0.8531], ["O", 0.8631, 0.6783, 0.6605], ["Ti", 0.6339, 0.9498, 0.8667], ["Ti", 0.7758, 0.2895, 0.7482], ["O", 0.9699, 0.3196, 0.7555], ["O", 0.3023, 0.5856, 0.7521], ["O", 0.3712, 0.6601, 0.9608], ["Zr", 0.1001, 0.5493, 0.7472], ["O", 0.525, 0.4935, 0.84], ["O", 0.0866, 0.5337, 0.7939], ["O", 0.0012, 0.4942, 0.8556], ["O", 0.8765, 0.4948, 0.7508], ["O", 0.11, 0.0882, 0.8212], ["Ti", 0.2501, 0.9149, 0.7371], ["O", 0.0115, 0.8312, 0.9147], ["O", 0.7067, 0.3626, 0.8564], ["O", 0.3042, 0.4183, 0.8665], ["O", 0.3422, 0.243, 0.7918], ["O", 0.8701, 0.9449, 0.8704], ["O", 0.8324, 0.5196, 0.913], ["O", 0.19, 0.2212, 0.9115], ["Ti", 0.722, 0.5245, 0.7554], ["O", 0.3502, 0.1087, 0.7113], ["O", 0.7746, 0.9871, 0.8118], ["O", 0.5566, 0.5369, 0.6577], ["O", 0.6811, 0.3188, 0.6555], ["O", 0.9961, 0.3409, 0.9056], ["O", 0.3373, 0.0553, 0.9095], ["Ti", 0.0258, 0.7349, 0.6832], ["O", 0.5171, 0.6848, 0.7065], ["Zr", 0.8388, 0.7714, 0.8893], ["Ti", 0.6663, 0.6552, 0.6861], ["Ti", 0.427, 0.5916, 0.8456], ["O", 0.8962, 0.0171, 0.755], ["O", 0.6531, 0.1793, 0.9136], ["O", 0.812, 0.1341, 0.9595], ["Zr", 0.3301, 0.0091, 0.8624], ["O", 0.5348, 0.5303, 0.9618], ["O", 0.1747, 0.8507, 0.6583], ["O", 0.2155, 0.2451, 0.7402], ["Zr", 0.9312, 0.084, 0.8376], ["O", 0.5148, 0.0264, 0.9589], ["O", 0.6963, 0.5585, 0.7125], ["Ti", 0.7285, 0.9741, 0.7722], ["O", 0.8199, 0.724, 0.7582], ["O", 0.8214, 0.661, 0.8548], ["O", 0.002, 0.5283, 0.9624], ["Ti", 0.3553, 0.3227, 0.8934], ["O", 0.3626, 0.8803, 0.7076], ["Ti", 0.1592, 0.9782, 0.9386], ["Ti", 0.1301, 0.4858, 0.8259], ["O", 0.6177, 0.3179, 0.7494], ["O", 0.1487, 0.827, 0.9596], ["O", 0.6628, 0.6489, 0.9136], ["O", 0.636, 0.3394, 0.9597], ["O", 0.1893, 0.757, 0.7553], ["O", 0.2865, 0.9734, 0.82], ["O", 0.9514, 0.9864, 0.6546], ["Ti", 0.6599, 0.0136, 0.9406], ["O", 0.8163, 0.1511, 0.655], ["O", 0.9821, 0.4625, 0.6557], ["O", 0.1614, 0.8249, 0.8675], ["O", 0.0742, 0.619, 0.7012], ["O", 0.3377, 0.2074, 0.8605], ["O", 0.5144, 0.3439, 0.9138], ["Ti", 0.6964, 0.4999, 0.8358], ["O", 0.3148, 0.5019, 0.8133], ["O", 0.132, 0.6409, 0.9126], ["O", 0.1335, 0.4277, 0.7123], ["O", 0.6416, 0.8443, 0.9584], ["Ti", 0.6857, 0.5053, 0.9359], ["O", 0.6295, 0.9144, 0.9049], ["Ti", 0.4952, 0.175, 0.9331], ["O", 0.7167, 0.5032, 0.7969], ["Ti", 0.3471, 0.0173, 0.677], ["O", 0.8188, 0.8421, 0.7042], ["O", 0.1409, 0.3418, 0.9615], ["O", 0.4812, 0.9808, 0.658], ["Ti", 0.4761, 0.6308, 0.7461], ["O", 0.9632, 0.1359, 0.7024], ["Ti", 0.831, 0.9888, 0.6802], ["Zr", 0.2718, 0.2975, 0.827], ["O", 0.0484, 0.0118, 0.9603], ["O", 0.5886, 0.7977, 0.7655], ["Ti", 0.2199, 0.0392, 0.7934], ["O", 0.071, 0.8608, 0.7128], ["O", 0.7856, 0.272, 0.7097], ["O", 0.1682, 0.3756, 0.6557], ["O", 0.3538, 0.4929, 0.917], ["Ti", 0.9319, 0.8786, 0.7401], ["Ti", 0.505, 0.8515, 0.6879], ["Ti", 0.0028, 0.6478, 0.9373], ["O", 0.3564, 0.058, 0.7641], ["Ti", 0.0592, 0.2496, 0.7312], ["O", 0.3162, 0.6654, 0.66], ["Ti", 0.8159, 0.3028, 0.6713], ["Zr", 0.4045, 0.2563, 0.7465], ["O", 0.0943, 0.9381, 0.7647], ["O", 0.4942, 0.9845, 0.8619], ["O", 0.6544, 0.8367, 0.6585], ["O", 0.6565, 0.9729, 0.7037], ["O", 0.5668, 0.7695, 0.8524], ["O", 0.3354, 0.1335, 0.9599]]}, "definitions": "The barrier for holes is the channel's valence edge less the insulator's, and that for electrons is the insulator's conduction edge less the channel's. By our own rule, the glass's valence edge passes over one filled level for every 20 anions, which in oxides usually puts it 0.2 to 0.7 eV under the highest, and with nitrogen can put it further. Its conduction edge passes over up to as many empty levels that are spread over fewer than ten atoms.", "run_times": ["r²SCAN and HSE06 on the channel's crystal (4 atoms): 11 s on 16 vCPUs (Intel Xeon).", "melt, quench and vibrations of the glass with PET-MAD, 6 runs (105 atoms): 916 to 2,461 s each on 4 vCPUs (AMD EPYC, Intel Xeon).", "r²SCAN relaxation of the glass in the DFT code, 6 runs (105 atoms): 199 to 940 s each on 16 vCPUs (AMD EPYC, Intel Xeon).", "levels of the glass in the DFT code, once with HSE06 and twice with dielectric-dependent PBE0, 6 runs (105 atoms): 274 to 733 s each on 16 vCPUs (AMD EPYC, Intel Xeon).", "melt and quench of the insulator on the channel with PET-MAD, 10 runs (282 atoms): 543 to 1,715 s each on 16 vCPUs (AMD EPYC, Intel Xeon).", "r²SCAN relaxation of the stack in the DFT code, 10 runs (372 atoms): 385 to 1,401 s each on 16 vCPUs (Intel Xeon)."]}